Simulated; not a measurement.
{"formula": "NaP15", "space_group": "P-1", "property": "point defect", "of": {"defect": "interstitial H"}, "method": {"name": "r²SCAN+rVV10 supercell at one k-point, searched from several starting structures in PBEsol, corrected for its size, and set against HSE06's band edges", "program": "VASP 6.6.1, with our DFT code for the band edges and the permittivity, and pydefect 0.10.1 for the correction"}, "notes": ["Charges from +1 to −1 were calculated, in a supercell of 64 atoms whose images lie 9.7 Å apart. There, at one mean-value k-point, away from Γ, VASP relaxed twelve defect structures with PBEsol, and then, with r²SCAN+rVV10, the best at each charge that the defect held. A relaxation stops, often at its first step in the second functional, once it is predicted to gain under 4 meV more in the first or 8 meV in the second, and that gain is counted. One that runs out of steps may have up to 50 meV left. The size correction (after Kumagai and Oba) uses a static permittivity of 7.7 to 11.4 by axis.", "Only its likeliest places were calculated, so a lower one may have been missed. Only the nearest neighbours are listed, so longer bonds may be left out.", "The remaining notes are on the crystal's structure and ground state.", "The gap in r²SCAN+rVV10 is typically 20 to 30% too narrow, by our tests."], "values": {"host_band_gap_eV": 2.04, "stable_charges": [1, -1], "transition_levels": [{"charges": "+1/-1", "above_valence_band_eV": 1.47, "below_conduction_band_eV": 0.57}], "formation_energy_with_fermi_level_at_valence_band_top_eV": {"+1": -0.08, "0": 1.89, "-1": 2.87}, "formation_energy_with_fermi_level_in_mid_gap_eV": 0.94, "growth_for_these_energies": {"favours_the_defect": "most", "chemical_potentials_from_elements_at_0_K_eV": {"H": -0.71}, "in_equilibrium_with": ["H₂ gas at 1000 K and 1 bar"]}, "capture_of_a_carrier": {"charge_before": 0, "captures": "electron", "zero_phonon_line_eV": 1.06, "relaxation_energy_eV": 0.95, "mean_phonon_energy_meV": null, "huang_rhys_factor": null, "classical_barrier_to_nonradiative_capture_eV": null, "emission_peak_if_radiative_eV": null, "emission_width_at_300_K_eV": null}}, "structure": {"cell": {"a": 6.965, "b": 9.101, "c": 11.546, "alpha": 92.58, "beta": 100.03, "gamma": 106.96}, "sites": [["Na", "2i", 0.2109, 0.2113, 0.4985], ["P", "2i", 0.0122, 0.3392, 0.9037], ["P", "2i", 0.0221, 0.4446, 0.3361], ["P", "2i", 0.0193, 0.9013, 0.1614], ["P", "2i", 0.1073, 0.9133, 0.3515], ["P", "2i", 0.1054, 0.758, 0.7959], ["P", "2i", 0.2147, 0.5945, 0.2312], ["P", "2i", 0.2582, 0.4796, 0.6703], ["P", "2i", 0.2859, 0.8635, 0.6662], ["P", "2i", 0.3074, 0.9883, 0.0942], ["P", "2i", 0.3119, 0.4533, 0.8631], ["P", "2i", 0.3382, 0.6885, 0.9326], ["P", "2i", 0.3487, 0.8082, 0.3556], ["P", "2i", 0.3765, 0.2377, 0.1354], ["P", "2i", 0.4656, 0.0804, 0.7726], ["P", "2i", 0.4937, 0.7152, 0.6716]], "relaxed_in": "r²SCAN+rVV10", "starting_structure": "a calculated one from the Materials Project"}, "ground_state": {"method": "r²SCAN+rVV10", "program": "our DFT code", "energy_above_hull_meV_per_atom": 0, "magnetic_order": "none"}, "notes_on_the_results": {"notes": ["Aligned by the mean electrostatic potential, HSE06's valence-band top lies 0.26 eV below r²SCAN+rVV10's, and its conduction-band bottom 0.24 eV above r²SCAN+rVV10's, whose gap is 1.54 eV with the supercell's settings. Unless it is said below, a deep level stays put while those edges move, so its depth changes by that edge's shift.", "The level (+1/−1) takes more than one electron at once (negative U), and there the charge 0 lies 0.49 eV higher.", "At a charge of +1, it has 1 P at 1.42 Å. At a charge of −1, it has 1 P at 1.46 Å.", "At a charge of 0 the defect can capture an electron from the conduction-band bottom, which frees 1.06 eV. The atoms then rearrange, by 8.5 amu^½ Å in mass-weighted distance, and give 0.95 eV to phonons, so the emission peaks at 0.11 eV. An atom moves by 1.5 Å or more, so that distance is too long if a like site lies nearer. By the forces that set off that motion, the phonons' mean energy is 8 meV, and so the Huang–Rhys factor is 122. That makes the band 0.20 eV wide at half its height in the cold, and 0.52 eV at 300 K. The two states' parabolas cross 0.00 eV up, which is the classical barrier to capture without light. Any error in HSE06's gap passes into these energies. This capture is at the level (0/−1), 0.98 eV above the valence-band top and 1.06 eV below the conduction-band bottom. That isn't among the levels above, since the state at a charge of 0 misses being stable by 0.49 eV where it comes nearest. In that state, with one unpaired electron and 61% of the atoms' spin on six P, it has 1 P at 1.43 Å. One pair of parabolas doesn't describe so long a move, so the phonons' energy, the Huang–Rhys factor and the barrier can't be trusted. By these energies so much of what the capture frees goes to phonons that it would hardly give light, so its peak and width are only for information. In our tests in GaN, this method's emission peaks were 0.15 to 0.9 eV too low.", "H is bonded at −1 as it is at +1, so it isn't a hydride there, and the two electrons are on the host.", "H₂ is taken as no richer than at 1000 K and 1 bar, and all else is at 0 K. With the Fermi level less than 0.08 eV above the valence-band top its energy is below zero, so it would form until it had pushed the Fermi level back."], "on_the_method": {"known_error": "This sort of defect wasn't checked systematically, but donors' levels deeper than 0.1 eV were 0.4 eV from measured ones on average, and anion vacancies' 0.6 eV; formation energies were 0.5 eV off for Schottky and Frenkel pairs, nearly all in halides, and a like calculation of neutral oxygen vacancies was 0.8 eV off."}}, "run_times": {"this_property": ["Our DFT code, r²SCAN single point, 2 runs (32 atoms): 8 s (18 k-points) and 24 s (72 k-points) on 16 vCPUs (AMD EPYC).", "Our DFT code, r²SCAN single point with band energies, 3 runs (32 atoms, 18 k-points): from 15 s (bands at 30 k-points) to 31 s (bands at 96 k-points) on 16 vCPUs (AMD EPYC), summing to 71 s.", "Our DFT code, HSE06 single point with band energies (32 atoms, 18 k-points, bands at 5 k-points): 4.5 min on 32 vCPUs (Intel Xeon).", "Our DFT code, r²SCAN single point with band energies (32 atoms, 30 k-points, bands at 4 k-points): 16 s on 16 vCPUs (Intel Xeon).", "Our DFT code, r²SCAN DFPT Γ-point phonons, permittivity and Born charges with their ground state (32 atoms, 24 k-points, further k-points of its own for the field's response): 4.3 min on 16 vCPUs (Intel Xeon).", "pydefect, finite-size charge corrections, 14 runs: 2 to 3 s each on 4 vCPUs (AMD EPYC), summing to 34 s.", "Its runs, timed or not, include those on the perfect crystal, and any on an element, but not those behind its hull of competing phases."]}}